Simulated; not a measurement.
{"material": "amorphous Si₆₇B₂₁H₁₂ at 2.285 g/cm³", "family": "covalent amorphous films", "design": {"base": "Si", "second": "H", "second_percent": 12, "third": "B", "third_percent": 21, "fourth": null, "fourth_percent": 0, "packing": 100}, "nominal_atomic_percent": {"B": 21.0, "H": 12.0, "Si": 67.0}, "method": "One cell of this glass, which learned potentials quenched from the melt and DFT then relaxed. One cell's values scatter about the glass's. Springs hindered gas molecules from forming while it was hot, and where there is Si they also hinder any O from bonding to C or H. The density is an input. So fast a quench leaves far more dangling bonds than a real film has, and the composition may really crystallise or unmix. VASP then calculated the cells in r²SCAN+rVV10 at one k-point, without spin. A cell counts as relaxed if no force is over 0.15 eV/Å. A learned potential proposes how the ions follow a strain or a field, and directions in which it slides are pinned. That can leave one cell's modulus a fifth too high. The moduli are Voigt's averages, an upper bound. Neighbours are counted within 0.4 Å of the sum of their covalent radii but not across four-membered rings, and their means are over the atoms other than hydrogen. The mean bond length averages each kind of bond's median, and leaves out bonds to hydrogen. The formation energy is from the elements' crystals and molecules, whose runs had their own cutoff and k-meshes, with no correction. The electrons' responses are plain r²SCAN's. The spectrum is of independent electrons on a finer mesh, with the empty bands raised by HSE06's shift. The index is at 633 nm, from ε∞ in a finite field, with that spectrum's dispersion. A defect's absorption can pull a cell's index below √ε∞.", "check_against_measurements": {"summary": "Against measurements on deposited films, at their measured densities, this method's mean error, and its root-mean-square error in a change, were: Young's modulus 15% high and 31% (9 cases, and 4 with no value); index 31% high and 76% (10 cases, and 7 with no value); dielectric constant κ 4% low and 23% (13 cases, and 1 with no value). Over amorphous materials of all sorts, they were 1% high and 2% for 50 bond lengths, and 1% high and 13% for 53 coordination numbers. The index did no better than predicting no change. No formation energy or thermal conductivity was compared.", "properties": {"Young's modulus": {"bar": "missed, with an error in a change of 31%, against a bar of 22% and 143% for predicting no change", "least_change_taken_as_resolved": "37%"}, "dielectric constant κ": {"bar": "missed, with an error in a change of 23%, against a bar of 15% and 40% for predicting no change", "least_change_taken_as_resolved": "27%"}, "mean bond length": {"bar": "missed, with an error in a change of 2.7% among films, against a bar of 2% and 22% for predicting no change", "least_change_taken_as_resolved": "4%"}, "mean coordination number": {"bar": "missed, with an error in a change of 13% (15% among films), against a bar of 10% and 69% for predicting no change", "least_change_taken_as_resolved": "17%"}}, "failed": {"refractive index": "an error in a change of 76%, against a bar of 3.5% and 18% for predicting no change"}}, "atoms_in_the_cell": {"B": 23, "H": 13, "Si": 73}, "density_g_per_cm3": 2.285, "youngs_modulus_gpa": 113.723, "mean_coordination": 4.312, "mean_bond_length_angstrom": 2.205, "formation_energy_ev_per_atom": 0.271, "pressure_gpa": 1.052, "bulk_modulus_gpa": 81.198, "shear_modulus_gpa": 44.894, "failures": [], "structure_from_the_learned_potential": {"cubic_cell_side_angstrom": 11.888, "positions_angstrom": {"B": [[2.842, 5.037, 6.919], [7.653, 1.888, 0.296], [3.11, 11.718, 6.769], [9.781, 8.17, 0.472], [9.913, 8.399, 9.296], [9.261, 1.735, 0.584], [10.7, 9.46, 1.135], [1.413, 5.969, 7.566], [11.292, 5.405, 4.99], [2.122, 4.096, 4.126], [3.005, 2.08, 9.52], [6.16, 9.483, 1.245], [3.045, 5.257, 5.169], [0.344, 4.158, 4.122], [10.623, 6.583, 0.243], [11.157, 9.579, 9.142], [2.259, 6.478, 6.177], [11.582, 3.826, 5.715], [1.148, 2.984, 5.107], [7.012, 2.834, 10.757], [5.278, 9.512, 9.752], [9.345, 6.742, 1.495], [10.39, 8.948, 7.755]], "H": [[3.626, 3.058, 9.837], [11.032, 8.184, 7.083], [5.887, 3.236, 10.877], [10.325, 5.684, 4.361], [10.106, 1.719, 11.622], [11.695, 6.48, 0.787], [6.281, 6.233, 4.306], [4.081, 5.619, 4.691], [1.013, 1.829, 4.861], [11.684, 3.831, 3.116], [2.346, 0.668, 6.339], [8.721, 7.874, 1.34], [9.87, 6.819, 2.567]], "Si": [[7.14, 10.912, 2.243], [0.719, 8.969, 1.712], [3.225, 8.18, 6.0], [11.386, 5.607, 6.983], [11.554, 11.103, 0.238], [9.846, 4.928, 8.74], [9.634, 10.536, 6.732], [7.767, 6.059, 8.922], [7.528, 3.949, 3.506], [1.317, 6.893, 9.407], [10.198, 2.42, 5.904], [6.407, 9.431, 8.094], [9.541, 2.662, 8.129], [11.359, 1.193, 8.587], [3.306, 5.709, 1.329], [2.734, 1.118, 11.21], [5.773, 8.097, 2.626], [5.467, 8.017, 6.538], [5.18, 2.022, 5.296], [5.403, 2.889, 3.121], [6.966, 0.744, 10.68], [0.228, 0.78, 1.92], [1.642, 2.382, 0.973], [4.342, 10.254, 1.239], [6.295, 5.88, 7.114], [4.506, 4.74, 7.935], [1.166, 3.829, 7.232], [3.941, 0.82, 8.304], [2.613, 9.114, 0.169], [7.341, 0.772, 5.574], [6.351, 1.26, 1.643], [6.422, 8.815, 11.247], [1.245, 6.092, 4.405], [8.546, 11.226, 9.871], [4.681, 0.402, 0.248], [1.71, 10.906, 10.89], [8.41, 8.095, 7.899], [0.713, 3.786, 11.148], [5.705, 6.15, 1.273], [7.421, 5.644, 5.088], [2.07, 10.011, 6.846], [10.997, 7.086, 10.211], [9.857, 0.986, 2.355], [2.328, 5.525, 11.084], [9.534, 10.493, 2.536], [0.319, 10.418, 5.251], [5.053, 11.455, 9.925], [10.445, 4.767, 11.082], [7.885, 5.259, 1.59], [1.299, 9.43, 9.013], [3.112, 3.626, 2.434], [3.656, 8.534, 3.709], [1.164, 2.608, 9.169], [8.723, 9.006, 10.785], [6.763, 8.577, 4.712], [4.336, 11.728, 5.178], [10.028, 9.496, 4.671], [3.416, 10.841, 3.271], [8.765, 2.06, 4.156], [2.042, 7.259, 2.609], [6.453, 10.851, 4.491], [4.258, 5.982, 9.873], [8.736, 7.648, 5.497], [1.156, 10.868, 3.092], [3.633, 8.312, 10.019], [6.29, 6.488, 10.862], [11.194, 0.351, 6.4], [7.641, 11.386, 7.627], [7.378, 2.278, 8.835], [3.079, 3.291, 5.762], [8.463, 3.714, 11.866], [10.823, 11.355, 9.979], [5.393, 2.569, 7.622]]}}, "structure_relaxed_by_dft": {"cubic_cell_side_angstrom": 11.888, "positions_angstrom": {"B": [[2.84, 4.991, 6.888], [7.622, 2.041, 0.331], [3.141, 11.688, 6.739], [9.844, 8.184, 0.538], [9.842, 8.381, 9.326], [9.251, 1.75, 0.534], [10.694, 9.571, 1.144], [1.433, 5.948, 7.555], [11.225, 5.337, 5.001], [2.083, 4.113, 4.048], [3.069, 2.071, 9.457], [6.186, 9.463, 1.354], [3.019, 5.277, 5.117], [0.296, 4.142, 4.077], [10.721, 6.626, 0.239], [11.103, 9.525, 9.31], [2.247, 6.462, 6.149], [11.601, 3.747, 5.707], [1.139, 2.911, 4.982], [6.947, 2.935, 10.802], [5.246, 9.358, 9.863], [9.444, 6.757, 1.53], [10.385, 8.994, 7.817]], "H": [[3.645, 3.1, 9.729], [11.036, 8.222, 7.132], [5.809, 3.324, 10.9], [10.218, 5.549, 4.409], [10.105, 1.753, 11.57], [11.789, 6.48, 0.802], [6.25, 6.226, 4.269], [4.056, 5.627, 4.613], [1.017, 1.759, 4.682], [11.603, 3.825, 3.078], [2.377, 0.689, 6.385], [8.841, 7.902, 1.437], [9.976, 6.758, 2.61]], "Si": [[7.171, 10.93, 2.296], [0.752, 9.042, 1.704], [3.19, 8.18, 6.003], [11.395, 5.61, 6.965], [11.592, 11.165, 0.233], [9.896, 4.872, 8.722], [9.586, 10.508, 6.704], [7.826, 5.998, 8.806], [7.486, 3.992, 3.454], [1.452, 6.94, 9.363], [10.169, 2.382, 5.897], [6.348, 9.278, 8.169], [9.569, 2.607, 8.144], [11.35, 1.11, 8.608], [3.286, 5.802, 1.276], [2.834, 1.136, 11.165], [5.715, 8.125, 2.746], [5.407, 7.931, 6.582], [5.003, 2.117, 5.244], [5.376, 2.94, 3.077], [6.933, 0.826, 10.762], [0.249, 0.843, 1.915], [1.696, 2.392, 0.93], [4.409, 10.282, 1.203], [6.274, 5.789, 7.068], [4.515, 4.641, 7.923], [1.135, 3.816, 7.249], [4.0, 0.753, 8.285], [2.634, 9.19, 0.174], [7.371, 0.728, 5.675], [6.411, 1.287, 1.712], [6.429, 8.727, 11.387], [1.187, 6.051, 4.382], [8.368, 11.137, 9.914], [4.784, 0.437, 0.232], [1.752, 10.953, 10.843], [8.424, 8.058, 7.86], [0.718, 3.759, 11.103], [5.698, 6.293, 1.303], [7.407, 5.657, 5.056], [2.059, 10.02, 6.825], [11.188, 7.382, 10.297], [9.853, 1.024, 2.335], [2.349, 5.483, 11.03], [9.54, 10.551, 2.555], [0.322, 10.448, 5.23], [4.964, 11.292, 9.935], [10.504, 4.853, 11.047], [7.911, 5.361, 1.554], [1.165, 9.592, 8.967], [3.127, 3.69, 2.363], [3.572, 8.58, 3.715], [1.185, 2.529, 9.146], [8.703, 8.898, 10.875], [6.697, 8.593, 4.803], [4.351, 11.761, 5.146], [10.036, 9.49, 4.659], [3.434, 10.891, 3.217], [8.708, 2.095, 4.14], [1.955, 7.279, 2.6], [6.46, 10.861, 4.53], [4.397, 5.801, 9.948], [8.706, 7.665, 5.462], [1.171, 10.951, 3.108], [3.615, 8.137, 10.125], [6.484, 6.331, 10.839], [11.14, 0.318, 6.401], [7.585, 11.186, 7.628], [7.404, 2.438, 8.907], [3.001, 3.302, 5.69], [8.499, 3.812, 11.825], [10.68, 11.344, 10.046], [5.46, 2.493, 7.609]]}}, "run_times": ["melt and quenches on learned NEPs in LAMMPS, and an anneal on PET-MAD-S 1.6, 6 runs (109 to 110 atoms): 2,637 to 3,086 s each on 4 vCPUs (Intel Xeon).", "r²SCAN+rVV10 relaxation in VASP, 6 runs (109 to 110 atoms): 388 to 834 s each on 16 vCPUs (AMD EPYC, Intel Xeon).", "r²SCAN response to a field in VASP, with no result, 3 runs: 36 to 61 s each on 16 vCPUs (AMD EPYC, Intel Xeon).", "r²SCAN+rVV10 elastic constants in VASP, 6 runs (109 to 110 atoms): 462 to 1,340 s each on 16 vCPUs (AMD EPYC, Intel Xeon).", "HSE06 levels in VASP, 4 runs (109 atoms): 65 to 79 s each on 16 vCPUs (AMD EPYC, Intel Xeon).", "r²SCAN optical spectrum in VASP, 4 runs (109 atoms): 239 to 583 s each on 16 vCPUs (AMD EPYC, Intel Xeon).", "r²SCAN response to a field in VASP (109 atoms): 789 s on 16 vCPUs (Intel Xeon).", "r²SCAN+rVV10 force constants in VASP (109 atoms): 378 s on 16 vCPUs (AMD EPYC)."]}